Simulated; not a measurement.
{"formula": "BaOsO3", "space_group": "Pm-3m", "property": "phonon-limited electrical resistivity", "method": {"name": "An attempt at harmonic phonons and their coupling to each spin's electrons by linear response in PBEsol, without spin–orbit coupling", "program": "dft", "known_error": "It leaves out magnons and disorder of the spins, and in our tests it gave 0.24 to 0.79 times the measured resistivities of seven magnets that are ordered at 300 K, and Fe's current a polarisation of 21%, against 77% measured in a film (arXiv:2412.20531)."}, "notes": ["It's in PBEsol since we don't run r²SCAN's linear response on magnets.", "The remaining notes are on the crystal's structure and ground state.", "A real form can lie above another if it is made at high pressure or temperature. DFT can also misrank two forms, as r²SCAN puts rutile above anatase, and hcp Co above bcc.", "Without a U, r²SCAN can turn an insulating oxide or halide with moments into a metal.", "The magnetic orders were compared without spin–orbit coupling, which is strong on Os, and can change which is lowest.", "r²SCAN can give a metal moments that are too large, or that the real one lacks, and can choose the wrong order."], "caution": "The crystal's structure or ground state is in some doubt; see the notes after the results.", "structure": {"cell": {"a": 4.027}, "sites": [["Ba", "1a", 0, 0, 0], ["Os", "1b", 0.5, 0.5, 0.5], ["O", "3c", 0, 0.5, 0.5]], "relaxed_in": "r²SCAN", "starting_structure": "a calculated one from the Materials Project"}, "values": {"resistivity_300K_microohm_cm": null}, "ground_state": {"method": "r²SCAN", "program": "dft", "energy_above_hull_meV_per_atom": 96, "magnetic_order": "antiferromagnetic"}, "notes_on_the_results": {"notes": ["No value is given. PBEsol loses its moments, so the response would be of another state than the ground state's. Either state may be the real one.", "The remaining notes are on the crystal's structure and ground state.", "Another structure of this formula, one built by analogy with a form of BaRuO₃, in space group P6_3/mmc, lies 46 meV per atom below the crystal.", "In its magnetic order, a distortion strains the crystal by up to 1.2%, which is averaged out in the structure that is given.", "Spin–orbit coupling takes the ground state's density of states at the Fermi level from 0.20 to 0.41 per eV per atom.", "By the formula's charges, its Os has four 5d electrons, and in an octahedron spin–orbit coupling usually leaves such an ion with no moment (J = 0). So the real crystal may well have no moments on Os, and no order of them. In our tests K₂OsBr₆ and Ba₂YIrO₆ kept their moments even with the coupling, though both are really non-magnetic (Warzanowski et al., doi:10.1103/PhysRevB.108.125120, 2023; and Hammerath et al., arXiv:1707.06027, 2017)."]}, "run_times": {"this_property": ["PBEsol single point, 2 runs (20 atoms): 13 s (32 k-points, spin-polarised) and 22 s (324 k-points) on 4 vCPUs (Intel Xeon).", "PBEsol single point (20 atoms, 324 k-points, spin-polarised): 14 s on 16 vCPUs (Intel Xeon).", "PBEsol relaxation (20 atoms, 243 k-points, 14 steps): 19 s on 16 vCPUs (AMD EPYC).", "Together these used 11 vCPU-minutes."]}}